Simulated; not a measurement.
{"formula": "AgCd2InSe4", "space_group": "I-42m", "property": "point defect", "of": {"defect": "Se vacancy"}, "method": {"name": "DD-RSH-CAM supercell at one k-point, with the atoms held where r²SCAN+rVV10 left them after a search in PBEsol, and corrected for its size", "program": "VASP 6.6.1, with our DFT code for the band gap and the permittivities, and pydefect 0.10.1 for the correction", "known_error": "Seven anion vacancies' levels were 0.2 eV from measured ones on average."}, "notes": ["Charges from +2 to 0 were calculated, in a supercell of 48 atoms whose images lie 11.4 Å apart. There, at one mean-value k-point, away from Γ, VASP relaxed seven defect structures with PBEsol, and then, with r²SCAN+rVV10, the best at each charge that the defect held. A relaxation stops, often at its first step in the second functional, once it is predicted to gain under 4 meV more in the first or 8 meV in the second, and that gain is counted. One that runs out of steps may have up to 50 meV left. The size correction (after Kumagai and Oba) uses a static permittivity of 10.4 to 10.6 by axis.", "VASP then ran DD-RSH-CAM on four of the defect's structures and on the perfect cell, with the atoms held. Those are the states that were stable in r²SCAN or might become so, and the hybrid hasn't tested any other charge. The valence-band top is the perfect cell's highest level, moved by r²SCAN's step from its k-point to the true top, and the gap of 1.6 eV is DD-RSH-CAM's by our DFT code. DD-RSH-CAM's share of exact exchange falls from 100% at short range to 14% at long range, which is the inverse of the crystal's electronic permittivity, and is half way between at 0.4 Å.", "The remaining notes are on the crystal's structure and ground state.", "r²SCAN+rVV10 puts Cu's and Ag's filled d levels too high, so such a compound's gap is typically 0.6 to 1.1 eV too narrow, and can close."], "caution": "Some of these results are doubtful; see the notes after them.", "values": {"host_band_gap_eV": 1.64, "stable_charges": [2, 0], "further_charges_may_be_stable": true, "transition_levels": [{"charges": "+2/0", "above_valence_band_eV": 0.95, "below_conduction_band_eV": 0.69}]}, "structure": {"cell": {"a": 6.115, "c": 11.978}, "sites": [["Ag", "2a", 0, 0, 0], ["Cd", "4d", 0, 0.5, 0.25], ["In", "2b", 0, 0, 0.5], ["Se", "8i", 0.2468, 0.2468, 0.3769]], "relaxed_in": "r²SCAN+rVV10", "starting_structure": "a calculated one from the Alexandria database"}, "ground_state": {"method": "r²SCAN+rVV10", "program": "our DFT code", "energy_above_hull_meV_per_atom": 1, "magnetic_order": "none"}, "notes_on_the_results": {"notes": ["As the Fermi level rises through the gap, the defect's charge goes from +2 to 0. (+2/0) lies 0.95 eV above the valence-band top and 0.69 eV below the conduction-band bottom. It takes more than one electron at once (negative U), and there the charge +1 lies 0.30 eV higher. No negative state was found to be stable in the gap.", "Counting from the valence-band top, the study from r²SCAN+rVV10's energies, in HSE06's gap of 1.2 eV, has (+2/0) at 0.48 eV. That puts (+2/0) 0.72 eV below HSE06's conduction-band bottom.", "At a charge of +2, its nearest In (at first 2.59 Å away) moves about 0.7 Å outwards, its nearest Ag (at first 2.64 Å away) moves about 0.65 Å outwards, and its 2 nearest Cd (at first 2.64 Å away) move about 0.7 Å outwards. At a charge of 0, its nearest In (at first 2.59 Å away) moves about 0.6 Å inwards, its nearest Ag (at first 2.64 Å away) moves about 0.55 Å outwards, and its 2 nearest Cd (at first 2.64 Å away) move by up to 0.6 Å outwards and 0.7 Å inwards.", "No run was made at a negative charge, since the search stops where PBEsol shows no level of the defect's own for more electrons, so such a state isn't ruled out."]}, "run_times": {"this_property": ["Our DFT code, r²SCAN DFPT permittivity and Born charges with their ground state (8 atoms, 200 k-points, further k-points of its own for the field's response): 26 s on 16 vCPUs (AMD EPYC).", "Our DFT code, RPA@r²SCAN dielectric matrix at one q-point with its ground state (8 atoms, 4 k-points, 934 empty bands, 150 eV screening cutoff): 12 s on 16 vCPUs (AMD EPYC).", "Our DFT code, DD-RSH-CAM single point (8 atoms, 75 k-points): 25 s on 16 vCPUs (AMD EPYC).", "Our DFT code, r²SCAN single point, 2 runs (8 atoms): 6 s (75 k-points) and 12 s (200 k-points) on 4 vCPUs (Intel Xeon 6975P-C).", "Our DFT code, r²SCAN single point with band energies, 3 runs (8 atoms): from 8 s (75 k-points, bands at 4 k-points) to 14 s (5×5×5 k-mesh, bands at 70 k-points) on 4 vCPUs, summing to 31 s.", "Our DFT code, HSE06 single point (8 atoms, 75 k-points): 36 s on 16 vCPUs (AMD EPYC).", "Our DFT code, r²SCAN DFPT Γ-point phonons, permittivity and Born charges with their ground state (8 atoms, 200 k-points, further k-points of its own for the field's response): 4.3 min on 4 vCPUs (Intel Xeon 6975P-C).", "pydefect, finite-size charge corrections, 12 runs: 2 to 3 s each on 4 vCPUs, summing to 28 s.", "Its runs, timed or not, include those on the perfect crystal, and the semilocal search for the defect's structures."]}}